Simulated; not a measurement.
{"series": "Hyperfine couplings: added H atoms in amorphous In–Ga–Zn oxides with Ga:Zn = 1:2", "what_changes": "In's share of the cations, and the rate of cooling where the members' names differ in it", "about": "These values are gathered from the members' own records, and the series may have further members that aren't given here. A pair of members is compared in the methods that have both. The methods disagree on it if two put it in opposite orders, each by more than any stated margin, and it's otherwise too close to tell if one is within that margin. Signs are counted likewise. A percentage is null where the mean size is within the margin. Agreement between methods doesn't show that they're right.", "quantities": [{"quantity": "the mean over a film of the standard deviation of the whole ESR pattern at charge 0 (with a neutral H atom or a hole on O), in mT", "methods_and_checks": ["Plane-wave PAW DFT in VASP 6.6.1, with the potentials In_d, Ga_d_GW, Zn, O and H, at 450 eV, in a periodic amorphous cell of about 72 metal atoms, made self-consistent at the one k-point (¼, ¼, ¼). Each run begins with a rough one in PBEsol, which in a charged cell gives a BRMIX warning, as it starts from neutral atoms. Every run is a single point at a structure that r²SCAN relaxed in our DFT code, in a cell that a learned potential had quenched. A defect's structure is a minimum from a search about one site. It needn't be the lowest there, nor its charge the stable one. The cell has one defect for about 100 O, and a uniform background cancels any charge. Its O are matched to the perfect film's by the least movement, which also names any vacant site, and a distance from the defect is from the nearest of that site and its H. r²SCAN and LAK are meta-GGAs, and HSE06 is a screened hybrid. A hyperfine coupling, as ESR or ENDOR sees it, is between the cell's one unpaired electron and a nucleus, with the atoms at rest, scalar relativity and no spin–orbit coupling. It has an isotropic (Fermi contact) part and a dipolar one, and its principal values include both. The core's polarisation is included for O, and left out for the metals. The nuclear g-factors are 5.586 for ¹H, −0.758 for ¹⁷O, 1.231 for ¹¹⁵In, 1.344 for ⁶⁹Ga and 0.350 for ⁶⁷Zn, from PySCF's table. An atom's spin is that within its own sphere, so the atoms' spins add up to less than one, and H's small sphere holds only about 37% of a neutral H atom's. The spread is the share of the atoms over which the spin lies, by the participation ratio of their spins' sizes. The pattern's standard deviation is that in field of all the ESR lines together, resolved splittings included, from the couplings of all the cell's In, Ga and H, taken as those isotopes, over all directions, at a g of 2 and in a much greater field. It isn't one line's width, and where one nucleus gives most of it, ESR may see separate lines. In, Ga and Zn count as bonded to O within 2.65, 2.35 and 2.5 Å, and to H within 2.45, 2.2 and 2.25, and H to O within 1.3. Such a form is almost never the stable one, and many sites have none. Of about 2,100, 99% lay over the mean of the two neighbouring charges in HSE06, and a neutral H atom by 1.7 to 3.2 eV. In eight small radicals in r²SCAN, each element's largest principal values were on average within 3% of those of PySCF with all electrons. In another, whose spin lies in a p orbital of O, r²SCAN's isotropic part there was 50% too large, and HSE06's 4%. At a Zn with spin in its d shell, the core's term that is left out can exceed the isotropic coupling. In six defects' cells in r²SCAN, four k-points moved the largest isotropic coupling by at most 3%, though in three the gap closed, so a larger cell, which wasn't tried, might not hold the electron so. LAK's and HSE06's values are at r²SCAN's structure, and would differ at their own. No second code has repeated a film. Against the largest principal values at ten nuclei, of interstitial Zn in ZnSe, H in CaF₂, muonium in MgO and the radicals ZnH, GaO and InO, HSE06's median miss was 5%, with eight within 30%, which passes our bars of 15% and three quarters. r²SCAN's was 5%, and LAK's 6%. But the only Ga and In among them, in GaO and InO, were 46 and 68% too small in HSE06, 30 and 44% in r²SCAN, and 10 and 12% in LAK. We found no measured coupling of a vacancy, or in a film. Sites with no such form, which can be most of them, give no value. Two sites that lead to one form count once, and a quantity is over those that have it in all its methods. The methods share their atoms, so they can agree on a difference that is only the sample's scatter."], "members": [{"member": "In:Ga:Zn = 0:1:2, cooled at 30 K/ps", "note": "Over 8 values, with a standard error of about 1.4. In 4, the form relaxes to another structure in HSE06. In 3, the form relaxes to another structure in HSE06, and ionises.", "r²SCAN": 12.5, "LAK": 12.4, "HSE06": 14.5}, {"member": "In:Ga:Zn = 1:3:6, cooled at 10 K/ps", "note": "Over 11 values, with a standard error of about 1.6. In 7, the form relaxes to another structure in HSE06, and ionises. In 3, the form relaxes to another structure in HSE06.", "r²SCAN": 14.8, "LAK": 14.7, "HSE06": 16.7}, {"member": "In:Ga:Zn = 1:1:2, cooled at 30 K/ps", "note": "Over 10 values, with a standard error of about 1.3. In 6, the form relaxes to another structure in HSE06, and ionises. In 2, the form relaxes to another structure in HSE06.", "r²SCAN": 17.3, "LAK": 17.0, "HSE06": 19.8}, {"member": "In:Ga:Zn = 2:1:2, cooled at 10 K/ps", "note": "Over 6 values, with a standard error of about 1.2. In 6, the form relaxes to another structure in HSE06, and ionises.", "r²SCAN": 17.5, "LAK": 17.3, "HSE06": 20.2}, {"member": "In:Ga:Zn = 3:1:2, cooled at 10 K/ps", "note": "Over 9 values, with a standard error of about 2.5. In 9, the form relaxes to another structure in HSE06, and ionises.", "r²SCAN": 21.9, "LAK": 21.1, "HSE06": 24.8}], "agreement": {"margin": 3.5, "all methods": {"on_each_member's_sign": {"agree": 5, "disagree": 0}, "on_each_pair's_order": {"agree": 6, "disagree": 0, "too_close_to_tell": 4}}, "LAK against r²SCAN": {"on_each_member's_sign": {"agree": 5, "disagree": 0}, "on_each_pair's_order": {"agree": 6, "disagree": 0, "too_close_to_tell": 4}, "mean_difference": -0.3, "mean_absolute_difference_as_percent_of_the_mean_size": 1.8, "mean_absolute_difference_in_changes_between_members_as_percent_of_their_mean_size": 7.4}, "HSE06 against r²SCAN": {"on_each_member's_sign": {"agree": 5, "disagree": 0}, "on_each_pair's_order": {"agree": 6, "disagree": 0, "too_close_to_tell": 4}, "mean_difference": 2.4, "mean_absolute_difference_as_percent_of_the_mean_size": 14.3, "mean_absolute_difference_in_changes_between_members_as_percent_of_their_mean_size": 12.6}}}, {"quantity": "the mean over a film of ¹H's isotropic coupling at an H that isn't a hydroxyl's at charge 0 (with a neutral H atom or a hole on O), in MHz", "methods_and_checks": ["Plane-wave PAW DFT in VASP 6.6.1, with the potentials In_d, Ga_d_GW, Zn, O and H, at 450 eV, in a periodic amorphous cell of about 72 metal atoms, made self-consistent at the one k-point (¼, ¼, ¼). Each run begins with a rough one in PBEsol, which in a charged cell gives a BRMIX warning, as it starts from neutral atoms. Every run is a single point at a structure that r²SCAN relaxed in our DFT code, in a cell that a learned potential had quenched. A defect's structure is a minimum from a search about one site. It needn't be the lowest there, nor its charge the stable one. The cell has one defect for about 100 O, and a uniform background cancels any charge. Its O are matched to the perfect film's by the least movement, which also names any vacant site, and a distance from the defect is from the nearest of that site and its H. r²SCAN and LAK are meta-GGAs, and HSE06 is a screened hybrid. A hyperfine coupling, as ESR or ENDOR sees it, is between the cell's one unpaired electron and a nucleus, with the atoms at rest, scalar relativity and no spin–orbit coupling. It has an isotropic (Fermi contact) part and a dipolar one, and its principal values include both. The core's polarisation is included for O, and left out for the metals. The nuclear g-factors are 5.586 for ¹H, −0.758 for ¹⁷O, 1.231 for ¹¹⁵In, 1.344 for ⁶⁹Ga and 0.350 for ⁶⁷Zn, from PySCF's table. An atom's spin is that within its own sphere, so the atoms' spins add up to less than one, and H's small sphere holds only about 37% of a neutral H atom's. The spread is the share of the atoms over which the spin lies, by the participation ratio of their spins' sizes. The pattern's standard deviation is that in field of all the ESR lines together, resolved splittings included, from the couplings of all the cell's In, Ga and H, taken as those isotopes, over all directions, at a g of 2 and in a much greater field. It isn't one line's width, and where one nucleus gives most of it, ESR may see separate lines. In, Ga and Zn count as bonded to O within 2.65, 2.35 and 2.5 Å, and to H within 2.45, 2.2 and 2.25, and H to O within 1.3. Such a form is almost never the stable one, and many sites have none. Of about 2,100, 99% lay over the mean of the two neighbouring charges in HSE06, and a neutral H atom by 1.7 to 3.2 eV. In eight small radicals in r²SCAN, each element's largest principal values were on average within 3% of those of PySCF with all electrons. In another, whose spin lies in a p orbital of O, r²SCAN's isotropic part there was 50% too large, and HSE06's 4%. At a Zn with spin in its d shell, the core's term that is left out can exceed the isotropic coupling. In six defects' cells in r²SCAN, four k-points moved the largest isotropic coupling by at most 3%, though in three the gap closed, so a larger cell, which wasn't tried, might not hold the electron so. LAK's and HSE06's values are at r²SCAN's structure, and would differ at their own. No second code has repeated a film. Against the largest principal values at ten nuclei, of interstitial Zn in ZnSe, H in CaF₂, muonium in MgO and the radicals ZnH, GaO and InO, HSE06's median miss was 5%, with eight within 30%, which passes our bars of 15% and three quarters. r²SCAN's was 5%, and LAK's 6%. But the only Ga and In among them, in GaO and InO, were 46 and 68% too small in HSE06, 30 and 44% in r²SCAN, and 10 and 12% in LAK. We found no measured coupling of a vacancy, or in a film. Sites with no such form, which can be most of them, give no value. Two sites that lead to one form count once, and a quantity is over those that have it in all its methods. The methods share their atoms, so they can agree on a difference that is only the sample's scatter."], "members": [{"member": "In:Ga:Zn = 0:1:2, cooled at 30 K/ps", "note": "Over 8 values, with a standard error of about 78. In 4, the form relaxes to another structure in HSE06. In 3, the form relaxes to another structure in HSE06, and ionises.", "r²SCAN": 692.0, "LAK": 683.0, "HSE06": 803.0}, {"member": "In:Ga:Zn = 1:3:6, cooled at 10 K/ps", "note": "Over 11 values, with a standard error of about 74. In 7, the form relaxes to another structure in HSE06, and ionises. In 3, the form relaxes to another structure in HSE06.", "r²SCAN": 747.0, "LAK": 733.0, "HSE06": 850.0}, {"member": "In:Ga:Zn = 1:1:2, cooled at 30 K/ps", "note": "Over 10 values, with a standard error of about 74. In 6, the form relaxes to another structure in HSE06, and ionises. In 2, the form relaxes to another structure in HSE06.", "r²SCAN": 758.0, "LAK": 747.0, "HSE06": 849.0}, {"member": "In:Ga:Zn = 2:1:2, cooled at 10 K/ps", "note": "Over 6 values, with a standard error of about 65. In 6, the form relaxes to another structure in HSE06, and ionises.", "r²SCAN": 784.0, "LAK": 772.0, "HSE06": 886.0}, {"member": "In:Ga:Zn = 3:1:2, cooled at 10 K/ps", "note": "Over 9 values, with a standard error of about 100. In 9, the form relaxes to another structure in HSE06, and ionises.", "r²SCAN": 788.0, "LAK": 777.0, "HSE06": 882.0}], "agreement": {"margin": 142.0, "all methods": {"on_each_member's_sign": {"agree": 5, "disagree": 0}, "on_each_pair's_order": {"agree": 0, "disagree": 0, "too_close_to_tell": 10}}, "LAK against r²SCAN": {"on_each_member's_sign": {"agree": 5, "disagree": 0}, "on_each_pair's_order": {"agree": 0, "disagree": 0, "too_close_to_tell": 10}, "mean_difference": -11.4, "mean_absolute_difference_as_percent_of_the_mean_size": 1.5, "mean_absolute_difference_in_changes_between_members_as_percent_of_their_mean_size": null}, "HSE06 against r²SCAN": {"on_each_member's_sign": {"agree": 5, "disagree": 0}, "on_each_pair's_order": {"agree": 0, "disagree": 0, "too_close_to_tell": 10}, "mean_difference": 100.0, "mean_absolute_difference_as_percent_of_the_mean_size": 13.3, "mean_absolute_difference_in_changes_between_members_as_percent_of_their_mean_size": null}}}, {"quantity": "the mean over a film of ⁶⁷Zn's isotropic coupling at the metal with the most spin at charge 0 (with a neutral H atom or a hole on O), in MHz", "methods_and_checks": ["Plane-wave PAW DFT in VASP 6.6.1, with the potentials In_d, Ga_d_GW, Zn, O and H, at 450 eV, in a periodic amorphous cell of about 72 metal atoms, made self-consistent at the one k-point (¼, ¼, ¼). Each run begins with a rough one in PBEsol, which in a charged cell gives a BRMIX warning, as it starts from neutral atoms. Every run is a single point at a structure that r²SCAN relaxed in our DFT code, in a cell that a learned potential had quenched. A defect's structure is a minimum from a search about one site. It needn't be the lowest there, nor its charge the stable one. The cell has one defect for about 100 O, and a uniform background cancels any charge. Its O are matched to the perfect film's by the least movement, which also names any vacant site, and a distance from the defect is from the nearest of that site and its H. r²SCAN and LAK are meta-GGAs, and HSE06 is a screened hybrid. A hyperfine coupling, as ESR or ENDOR sees it, is between the cell's one unpaired electron and a nucleus, with the atoms at rest, scalar relativity and no spin–orbit coupling. It has an isotropic (Fermi contact) part and a dipolar one, and its principal values include both. The core's polarisation is included for O, and left out for the metals. The nuclear g-factors are 5.586 for ¹H, −0.758 for ¹⁷O, 1.231 for ¹¹⁵In, 1.344 for ⁶⁹Ga and 0.350 for ⁶⁷Zn, from PySCF's table. An atom's spin is that within its own sphere, so the atoms' spins add up to less than one, and H's small sphere holds only about 37% of a neutral H atom's. The spread is the share of the atoms over which the spin lies, by the participation ratio of their spins' sizes. The pattern's standard deviation is that in field of all the ESR lines together, resolved splittings included, from the couplings of all the cell's In, Ga and H, taken as those isotopes, over all directions, at a g of 2 and in a much greater field. It isn't one line's width, and where one nucleus gives most of it, ESR may see separate lines. In, Ga and Zn count as bonded to O within 2.65, 2.35 and 2.5 Å, and to H within 2.45, 2.2 and 2.25, and H to O within 1.3. Such a form is almost never the stable one, and many sites have none. Of about 2,100, 99% lay over the mean of the two neighbouring charges in HSE06, and a neutral H atom by 1.7 to 3.2 eV. In eight small radicals in r²SCAN, each element's largest principal values were on average within 3% of those of PySCF with all electrons. In another, whose spin lies in a p orbital of O, r²SCAN's isotropic part there was 50% too large, and HSE06's 4%. At a Zn with spin in its d shell, the core's term that is left out can exceed the isotropic coupling. In six defects' cells in r²SCAN, four k-points moved the largest isotropic coupling by at most 3%, though in three the gap closed, so a larger cell, which wasn't tried, might not hold the electron so. LAK's and HSE06's values are at r²SCAN's structure, and would differ at their own. No second code has repeated a film. Against the largest principal values at ten nuclei, of interstitial Zn in ZnSe, H in CaF₂, muonium in MgO and the radicals ZnH, GaO and InO, HSE06's median miss was 5%, with eight within 30%, which passes our bars of 15% and three quarters. r²SCAN's was 5%, and LAK's 6%. But the only Ga and In among them, in GaO and InO, were 46 and 68% too small in HSE06, 30 and 44% in r²SCAN, and 10 and 12% in LAK. We found no measured coupling of a vacancy, or in a film. Sites with no such form, which can be most of them, give no value. Two sites that lead to one form count once, and a quantity is over those that have it in all its methods. The methods share their atoms, so they can agree on a difference that is only the sample's scatter."], "members": [{"member": "In:Ga:Zn = 0:1:2, cooled at 30 K/ps", "note": "Over 8 values, with a standard error of about 10. In 4, the form relaxes to another structure in HSE06. In 3, the form relaxes to another structure in HSE06, and ionises.", "r²SCAN": -33.0, "LAK": -34.0, "HSE06": -38.0}, {"member": "In:Ga:Zn = 1:3:6, cooled at 10 K/ps", "note": "Over 10 values, with a standard error of about 5. In 7, the form relaxes to another structure in HSE06, and ionises. In 3, the form relaxes to another structure in HSE06.", "r²SCAN": -44.0, "LAK": -45.0, "HSE06": -47.0}, {"member": "In:Ga:Zn = 1:1:2, cooled at 30 K/ps", "note": "Over 10 values, with a standard error of about 7. In 6, the form relaxes to another structure in HSE06, and ionises. In 2, the form relaxes to another structure in HSE06.", "r²SCAN": -37.0, "LAK": -38.0, "HSE06": -39.0}, {"member": "In:Ga:Zn = 2:1:2, cooled at 10 K/ps", "note": "Over 6 values, with a standard error of about 11. In 6, the form relaxes to another structure in HSE06, and ionises.", "r²SCAN": -32.0, "LAK": -33.0, "HSE06": -30.0}, {"member": "In:Ga:Zn = 3:1:2, cooled at 10 K/ps", "note": "Over 8 values, with a standard error of about 8. In 8, the form relaxes to another structure in HSE06, and ionises.", "r²SCAN": -37.0, "LAK": -36.0, "HSE06": -42.0}], "agreement": {"margin": 15.0, "all methods": {"on_each_member's_sign": {"agree": 5, "disagree": 0}, "on_each_pair's_order": {"agree": 0, "disagree": 0, "too_close_to_tell": 10}}, "LAK against r²SCAN": {"on_each_member's_sign": {"agree": 5, "disagree": 0}, "on_each_pair's_order": {"agree": 0, "disagree": 0, "too_close_to_tell": 10}, "mean_difference": -0.6, "mean_absolute_difference_as_percent_of_the_mean_size": 2.7, "mean_absolute_difference_in_changes_between_members_as_percent_of_their_mean_size": null}, "HSE06 against r²SCAN": {"on_each_member's_sign": {"agree": 5, "disagree": 0}, "on_each_pair's_order": {"agree": 0, "disagree": 0, "too_close_to_tell": 10}, "mean_difference": -2.6, "mean_absolute_difference_as_percent_of_the_mean_size": 9.3, "mean_absolute_difference_in_changes_between_members_as_percent_of_their_mean_size": null}}}]}